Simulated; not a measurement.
{"formula": "Cs2PtI4", "space_group": "I4/mmm", "property": "Bader charges", "method": {"name": "r²SCAN+rVV10, with Bader's analysis of the density", "program": "our DFT code", "known_error": "In our tests on over 100 crystals, our DFT code's and VASP's mean charges of an element differed by 0.01 e in the median, and by about 0.3 e at most, in perchlorates, where our DFT code's match a calculation with all the electrons."}, "notes": ["A Bader charge is not an oxidation state: in a salt it's usually smaller, and in an alloy it also counts how the atoms share the space.", "Our own script averages the atoms' charges, and gives any maximum of the density on a bond between two like atoms of a non-metal or metalloid to those atoms.", "The values leave out spin–orbit coupling.", "The remaining notes are on the crystal's structure and ground state.", "In our tests on compounds of Rh, Ir, Pd, Pt or Au with oxygen or a halogen, the gap in r²SCAN+rVV10 was typically 30 to 50% narrower than HSE06's, which may itself be too wide.", "With spin–orbit coupling a gap in r²SCAN+rVV10 is usually too narrow, so it needn't be nearer the real one than the gap without."], "values": {"mean_charges_e": {"Cs": 0.82, "Pt": -0.04, "I": -0.4}, "mean_basin_volumes_Å3": {"Cs": 39.6, "Pt": 29.2, "I": 49.4}}, "structure": {"cell": {"a": 8.15, "c": 10.287}, "sites": [["Cs", "4d", 0, 0.5, 0.25], ["Pt", "2a", 0, 0, 0], ["I", "8h", 0.2283, 0.2283, 0]], "relaxed_in": "r²SCAN+rVV10", "starting_structure": "a calculated one from the Alexandria database"}, "ground_state": {"method": "r²SCAN+rVV10", "program": "our DFT code", "energy_above_hull_meV_per_atom": 72, "magnetic_order": "none"}, "notes_on_the_results": {"notes": ["The basins leave out 10% of the cell, where the density is under 0.001 electrons per bohr³."]}, "run_times": {"this_property": ["Our DFT code, r²SCAN+rVV10 single point with Bader charges (7 atoms, 5×5×5 k-mesh): 23 s on 4 vCPUs (Intel Xeon)."]}}